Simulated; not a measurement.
{"material": "amorphous Ta₉₀Ti₁₀ oxide", "family": "amorphous high-κ oxides", "design": {"base": "Ta", "second": "Ti", "second_percent": 10, "third": null, "third_percent": 0, "fourth": null, "fourth_percent": 0, "nitrogen": 0}, "nominal_atomic_percent": {"O": 71.01, "Ta": 26.09, "Ti": 2.9}, "method": "One cell of this glass, which learned potentials quenched from the melt and DFT then relaxed. One cell's values scatter about the glass's. Springs kept the hot anions from pairing. So fast a quench leaves more disorder than a real glass has, and the composition may really crystallise or unmix. VASP then calculated the cells in r²SCAN+rVV10 at one k-point, without spin. A cell counts as relaxed if no force is over 0.15 eV/Å. A learned potential proposes how the ions follow a strain or a field, and directions in which it slides are pinned. That can leave one cell's modulus a fifth too high. The moduli are Voigt's averages, an upper bound. Neighbours are counted within 1.32 times the cation's usual distance to its three nearest anions, and their means are over the cations. The mean bond length averages each kind of bond's median. The formation energy is from the elements' crystals and molecules, whose runs had their own cutoff and k-meshes, with no correction. The electrons' responses are plain r²SCAN's. The spectrum is of independent electrons on a finer mesh, with the empty bands raised by HSE06's shift. Tauc's line is fitted where α is 30,000 to 200,000 per cm, and no gap is given where it ends well below the cells' lowest transitions. The index is at 633 nm, from ε∞ in a finite field, with that spectrum's dispersion.", "check_against_measurements": {"summary": "Against measurements on dense films and bulk glasses of oxides and oxynitrides, this method's mean error, and its root-mean-square error in a change, were: density 1% low and 5% (45 cases); Young's modulus 18% low and 21% (29 cases); index 1% high and 3% (34 cases); dielectric constant κ 3% low and 37% (76 cases); Tauc gap 13% low and 23% (31 cases, and 1 with no value). Over amorphous materials of all sorts, they were 1% high and 2% for 50 bond lengths, and 1% high and 13% for 53 coordination numbers. No formation energy or thermal conductivity was compared.", "properties": {"density": {"bar": "met", "least_change_taken_as_resolved": "12%"}, "Young's modulus": {"bar": "missed, with an error in a change of 21% (23% among films), against a bar of 11% and 64% for predicting no change", "least_change_taken_as_resolved": "26%"}, "refractive index": {"bar": "missed, with an error in a change of 4.1% among films, against a bar of 3.5% and 19% for predicting no change", "least_change_taken_as_resolved": "7%"}, "dielectric constant κ": {"bar": "missed, with an error in a change of 37% (45% among films), against a bar of 15% and 90% for predicting no change", "least_change_taken_as_resolved": "57%"}, "Tauc gap": {"bar": "missed, with an error in a change of 23%, against a bar of 9% and 39% for predicting no change", "least_change_taken_as_resolved": "26%"}, "mean bond length": {"bar": "missed, with an error in a change of 2.7% among films, against a bar of 2% and 22% for predicting no change", "least_change_taken_as_resolved": "4%"}, "mean coordination number": {"bar": "missed, with an error in a change of 13% (15% among films), against a bar of 10% and 69% for predicting no change", "least_change_taken_as_resolved": "17%"}}}, "atoms_in_the_cell": {"O": 71, "Ta": 26, "Ti": 3}, "density_g_per_cm3": 6.994, "youngs_modulus_gpa": 86.169, "mean_coordination": 5.552, "mean_bond_length_angstrom": 1.956, "formation_energy_ev_per_atom": -3.025, "static_dielectric_constant": 17.571, "refractive_index": 2.087, "tauc_gap_ev": 4.635, "bulk_modulus_gpa": 59.664, "shear_modulus_gpa": 34.213, "electronic_dielectric_constant": 4.175, "hse06_gap_between_levels_at_gamma_ev": 4.453, "failures": [], "structure_from_the_learned_potential": {"cubic_cell_side_angstrom": 11.381, "positions_angstrom": {"O": [[4.045, 8.405, 4.255], [5.814, 9.793, 2.411], [7.094, 9.819, 8.888], [7.918, 2.767, 0.061], [8.634, 8.838, 6.719], [9.382, 7.008, 3.964], [0.881, 5.135, 6.232], [8.764, 8.932, 1.796], [4.307, 6.721, 10.826], [0.446, 6.821, 8.118], [4.85, 11.129, 4.366], [1.987, 8.883, 9.166], [10.589, 9.533, 4.854], [9.369, 10.947, 10.033], [2.596, 7.839, 1.244], [9.422, 8.033, 9.014], [4.187, 1.897, 10.899], [1.666, 7.101, 10.462], [0.053, 9.523, 10.932], [3.855, 6.115, 3.276], [10.673, 5.518, 1.83], [6.872, 5.375, 10.52], [2.392, 3.518, 3.017], [11.152, 9.725, 8.306], [6.123, 4.859, 3.531], [3.593, 10.659, 7.969], [7.504, 10.275, 4.574], [6.587, 8.136, 0.049], [3.987, 4.146, 5.251], [0.235, 4.195, 8.988], [1.153, 0.386, 0.822], [6.76, 0.706, 1.677], [1.876, 8.752, 6.735], [9.88, 6.298, 6.526], [7.685, 2.197, 5.749], [1.53, 0.123, 9.63], [7.257, 6.435, 5.882], [1.905, 2.479, 10.807], [6.778, 7.014, 8.463], [3.622, 0.468, 1.66], [3.953, 4.332, 9.352], [9.828, 4.383, 10.899], [8.627, 4.489, 4.496], [5.505, 3.24, 7.332], [2.518, 2.92, 7.375], [0.11, 7.991, 2.082], [11.077, 3.398, 4.062], [10.086, 3.309, 6.564], [8.863, 11.323, 7.203], [7.807, 6.526, 2.018], [8.907, 5.227, 8.502], [10.719, 7.039, 11.126], [1.5, 5.934, 2.634], [9.719, 0.802, 4.789], [1.544, 4.765, 0.244], [3.187, 6.023, 7.224], [6.602, 7.817, 3.738], [4.257, 4.19, 1.22], [4.738, 8.615, 9.32], [9.765, 0.356, 1.136], [1.433, 7.434, 4.801], [8.671, 2.458, 2.952], [5.612, 9.229, 6.443], [11.338, 2.97, 1.321], [7.835, 2.704, 8.818], [1.962, 9.556, 3.499], [3.429, 10.156, 11.095], [5.018, 2.337, 3.224], [1.251, 11.062, 6.187], [10.824, 1.743, 10.281], [5.98, 0.407, 7.67]], "Ta": [[8.362, 1.593, 1.395], [11.002, 11.349, 11.102], [1.077, 9.479, 5.089], [2.759, 0.574, 11.233], [3.455, 3.686, 11.015], [5.599, 9.356, 4.552], [0.127, 3.415, 10.734], [8.328, 7.013, 7.347], [0.935, 6.633, 0.807], [9.793, 7.194, 2.225], [4.246, 4.207, 3.387], [1.739, 10.453, 7.982], [7.535, 5.934, 4.05], [7.015, 8.397, 1.842], [8.203, 4.199, 10.015], [2.61, 7.533, 3.214], [3.753, 4.12, 7.253], [0.649, 4.085, 2.632], [5.114, 0.58, 2.687], [10.808, 4.847, 7.366], [6.847, 2.008, 7.388], [9.074, 10.542, 5.462], [3.258, 8.327, 10.559], [8.913, 9.926, 8.571], [0.017, 8.091, 9.56], [9.393, 2.751, 4.831]], "Ti": [[5.377, 10.006, 8.051], [5.968, 7.016, 10.111], [1.678, 6.761, 6.69]]}}, "structure_relaxed_by_dft": {"cubic_cell_side_angstrom": 11.242, "positions_angstrom": {"O": [[3.945, 8.237, 4.399], [5.606, 9.623, 2.419], [6.927, 9.707, 8.911], [7.832, 2.679, 0.049], [8.511, 8.767, 6.679], [9.247, 7.007, 3.868], [0.875, 5.098, 6.116], [8.597, 8.869, 1.691], [4.104, 6.495, 10.647], [0.375, 6.773, 7.992], [4.776, 10.979, 4.418], [1.879, 8.798, 9.061], [10.449, 9.378, 4.773], [9.194, 10.827, 10.034], [2.556, 7.764, 1.178], [9.226, 7.946, 8.956], [4.217, 1.896, 10.731], [1.553, 6.952, 10.29], [0.074, 9.383, 10.859], [3.934, 6.109, 3.067], [10.576, 5.461, 1.832], [6.728, 5.221, 10.431], [2.441, 3.437, 2.872], [10.927, 9.666, 8.242], [6.144, 4.745, 3.453], [3.509, 10.571, 7.92], [7.401, 10.158, 4.489], [6.337, 7.972, 0.028], [3.915, 4.196, 5.12], [0.291, 4.215, 8.883], [1.181, 0.42, 0.859], [6.769, 0.582, 1.744], [1.795, 8.718, 6.65], [9.728, 6.241, 6.385], [7.595, 2.132, 5.577], [1.443, 0.136, 9.561], [7.121, 6.346, 5.816], [1.937, 2.474, 10.662], [6.62, 6.845, 8.355], [3.617, 0.472, 1.658], [4.02, 4.286, 9.161], [9.718, 4.362, 10.771], [8.638, 4.462, 4.475], [5.469, 3.202, 7.142], [2.485, 2.888, 7.255], [0.138, 7.938, 2.103], [11.055, 3.29, 4.049], [9.981, 3.224, 6.544], [8.634, 0.011, 7.156], [7.7, 6.44, 1.937], [8.811, 5.188, 8.396], [10.49, 6.99, 11.084], [1.527, 5.869, 2.649], [9.687, 0.752, 4.756], [1.554, 4.703, 0.305], [3.159, 6.012, 7.17], [6.505, 7.704, 3.689], [4.359, 4.156, 1.16], [4.605, 8.413, 9.166], [9.77, 0.346, 1.201], [1.41, 7.39, 4.722], [8.619, 2.453, 2.926], [5.607, 9.051, 6.447], [11.152, 2.908, 1.29], [7.777, 2.648, 8.662], [2.01, 9.476, 3.383], [3.42, 10.028, 10.917], [5.021, 2.305, 3.21], [1.205, 11.012, 6.076], [10.658, 1.738, 10.086], [5.857, 0.382, 7.565]], "Ta": [[8.331, 1.527, 1.401], [10.948, 11.223, 10.953], [1.075, 9.43, 4.967], [2.795, 0.591, 11.117], [3.49, 3.698, 10.839], [5.515, 9.2, 4.564], [0.143, 3.367, 10.592], [8.199, 6.912, 7.283], [0.901, 6.551, 0.82], [9.657, 7.18, 2.11], [4.287, 4.183, 3.262], [1.668, 10.385, 7.871], [7.516, 5.868, 4.008], [6.855, 8.271, 1.787], [8.093, 4.089, 9.913], [2.613, 7.467, 3.165], [3.725, 4.089, 7.096], [0.692, 4.004, 2.587], [5.097, 0.532, 2.72], [10.661, 4.813, 7.278], [6.791, 1.934, 7.235], [8.946, 10.388, 5.425], [3.149, 8.194, 10.415], [8.737, 9.868, 8.536], [11.182, 8.005, 9.454], [9.345, 2.684, 4.78]], "Ti": [[5.279, 9.866, 8.012], [5.776, 6.795, 9.971], [1.653, 6.712, 6.591]]}}, "run_times": ["melt and quench on the learned potential PET-MAD-S 1.6 (with VASP's single points, to correct its pressure), 6 runs (100 atoms): 4,305 to 9,550 s each on 4 vCPUs (AMD EPYC, Intel Xeon).", "r²SCAN+rVV10 relaxation in VASP, 6 runs (100 atoms): 669 to 3,731 s each on 16 vCPUs (AMD EPYC, Intel Xeon).", "r²SCAN response to a field in VASP, 4 runs (100 atoms): 1,489 to 3,689 s each on 16 vCPUs (AMD EPYC, Intel Xeon).", "r²SCAN+rVV10 force constants in VASP, 4 runs (100 atoms): 542 to 1,099 s each on 16 vCPUs (AMD EPYC, Intel Xeon).", "r²SCAN+rVV10 elastic constants in VASP, 6 runs (100 atoms): 961 to 2,087 s each on 16 vCPUs (AMD EPYC, Intel Xeon).", "HSE06 levels in VASP, 4 runs (100 atoms): 225 to 354 s each on 16 vCPUs (AMD EPYC, Intel Xeon).", "r²SCAN optical spectrum in VASP, 4 runs (100 atoms): 628 to 964 s each on 16 vCPUs (AMD EPYC, Intel Xeon)."]}